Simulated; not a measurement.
{"formula": "ZrPd6Si4", "space_group": "P-6m2", "property": "Bader charges", "method": {"name": "r²SCAN, with Bader's analysis of the density", "program": "our DFT code", "known_error": "In our tests on over 100 crystals, our DFT code's and VASP's mean charges of an element differed by 0.01 e in the median, and by about 0.3 e at most, in perchlorates, where our DFT code's match a calculation with all the electrons."}, "notes": ["Sites are numbered by element in the order of the structure's list, and are given only where an element's atoms differ by 0.05 e or more.", "A Bader charge is not an oxidation state: in a salt it's usually smaller, and in an alloy it also counts how the atoms share the space.", "Our own script averages the atoms' charges, and gives any maximum of the density on a bond between two like atoms of a non-metal or metalloid to those atoms.", "Electrons between the atoms, as in an electride, count as an atom's unless the density has a maximum there."], "structure": {"cell": {"a": 7.123, "c": 3.735}, "sites": [["Zr", "1a", 0, 0, 0], ["Pd", "3j", 0.5345, 0.4655, 0], ["Pd", "3k", 0.1955, 0.8045, 0.5], ["Si", "1c", "1/3", "2/3", 0], ["Si", "3k", 0.8127, 0.1873, 0.5]], "relaxed_in": "r²SCAN", "starting_structure": "a calculated one from the Alexandria database"}, "values": {"mean_charges_e": {"Zr": 1.68, "Pd": -0.64, "Si": 0.53}, "charges_of_unlike_sites_e": {"Pd1": -0.49, "Pd2": -0.78, "Si1": 0.65, "Si2": 0.49}, "mean_basin_volumes_Å3": {"Zr": 14.8, "Pd": 16.7, "Si": 12.2}}, "ground_state": {"method": "r²SCAN", "program": "our DFT code", "energy_above_hull_meV_per_atom": 33, "magnetic_order": "none"}, "run_times": {"this_property": ["Our DFT code, r²SCAN single point with Bader charges (11 atoms, 637 k-points): 41 s on 4 vCPUs (AMD EPYC)."]}}